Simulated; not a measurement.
{"formula": "Sr2Ca2As2O", "space_group": "I4/mmm", "property": "surface energy and band edges", "of": {"face": "(1 1 0)", "termination": "half a plane of Ca, with Sr2As2O at 1.63 Å beneath it as cut"}, "method": {"name": "r²SCAN+rVV10 on a slab, with HSE06 for the band edges that are marked so", "program": "dft", "known_error": "In our tests on ten faces, ionisation energies were on average 0.4 eV off in HSE06 and 0.8 in r²SCAN, and up to 1.1 and 1.7 too low (MgO), and seven faces' affinities 0.3 and 0.4 eV off on average, and up to 0.9 and 1.2; the surface energy is untested."}, "notes": ["The band edges are the crystal's own, and leave out the face's states in the gap.", "The cut leaves half of one plane on each side, and a face that ends in a whole plane can have very different values.", "The cut breaks 7.7 Ca–As (3.13 Å), 7.7 Sr–As (3.31 Å) and 3.8 Ca–O (2.30 Å) bonds per nm², for the two new faces together.", "The slab is bare and stoichiometric. A learned potential (PET-OMat) chose its cut and starting positions, from which r²SCAN+rVV10 relaxed it, with its middle held. A reconstruction may have been missed.", "The remaining notes are on the crystal's structure and ground state.", "The gap in r²SCAN+rVV10 is typically 20 to 30% too narrow, by our tests."], "caution": "Some of these results are doubtful; see the notes after them.", "values": {"surface_energy_J_per_m2": 0.93, "ionisation_energy_eV": 2.56, "electron_affinity_eV": 1.13, "ionisation_energy_hse06_eV": 2.66, "electron_affinity_hse06_eV": 0.91, "gap_at_face_eV": 1.31, "empty_surface_states_below_conduction_bottom_eV": 0.12, "tensile_surface_stress_averaged_over_directions_N_per_m": 0.5, "outer_atoms_move_out_from_slab_middle_A": {"Ca": -0.35}}, "structure": {"cell": {"a": 4.6, "c": 16.058}, "sites": [["Sr", "4e", 0, 0, 0.1702], ["Ca", "4c", 0, 0.5, 0], ["As", "4e", 0, 0, 0.3682], ["O", "2a", 0, 0, 0]], "relaxed_in": "r²SCAN+rVV10", "starting_structure": "a calculated one, made by putting other elements into a structure from the Materials Project or the Crystallography Open Database and relaxing it with the learned potential PET-OMat", "slab": {"atoms": 42, "thickness_A": 19.5, "surface_cell": {"a": 6.5, "b": 8.66, "gamma": 112.1}}}, "ground_state": {"method": "r²SCAN+rVV10", "program": "dft", "energy_above_hull_meV_per_atom": 0, "magnetic_order": "none"}, "notes_on_the_results": {"notes": ["The lowest of the face's empty states lies only 1.25 eV under the vacuum level, and so may reach well outside the face."]}, "run_times": {"this_property": ["The learned potential PET-OMat, first guess at the structure, which DFT may not use (7 atoms): 7 s on 4 vCPUs (Intel Xeon).", "The learned potential PET-OMat, screening and relaxations of candidate slabs, 3 runs (at most 128 atoms): from 35 s (1 face) to 1.7 min (13 faces) on 16 vCPUs, summing to 4.0 min.", "r²SCAN+rVV10 relaxation in a fixed cell (14 atoms, 16 k-points, cell with vacuum, 4 steps): 17 s on 4 vCPUs (Intel Xeon 6975P-C).", "r²SCAN+rVV10 single point, 2 runs: 4 s (7 atoms, 75 k-points) and 12 s (14 atoms, 25 k-points, cell with vacuum) on 4 vCPUs.", "r²SCAN+rVV10 relaxation in a fixed cell, 7 runs (cell with vacuum): from 10 s (21 atoms, 16 k-points, 2 steps) to 2.1 min (112 atoms, 4 k-points, 4 steps) on 16 vCPUs (AMD EPYC), summing to 6.0 min.", "r²SCAN+rVV10 single point, 5 runs: from 8 s (7 atoms, 128 k-points) to 25 s (28 atoms, 4 k-points, cell with vacuum) on 4 vCPUs (AMD EPYC), summing to 81 s.", "r²SCAN+rVV10 single point, 9 runs: from 11 s (7 atoms, 255 k-points) to 82 s (112 atoms, 4 k-points, cell with vacuum) on 16 vCPUs (AMD EPYC), summing to 5.4 min.", "r²SCAN+rVV10 single point with band energies, 4 runs (cell with vacuum): from 17 s (21 atoms, 25 k-points, bands at 17 k-points) to 5.8 min (112 atoms, 4 k-points, bands at 14 k-points) on 16 vCPUs (AMD EPYC), summing to 9.1 min.", "r²SCAN+rVV10 single point with band energies, 2 runs (7 atoms, bands at 1 k-point): 6 s (75 k-points) and 7 s (147 k-points) on 4 vCPUs (AMD EPYC).", "HSE06 single point with band energies (7 atoms, 147 k-points, bands at 1 k-point): 25 s on 16 vCPUs (Intel Xeon).", "HSE06 single point, 4 runs (cell with vacuum): from 12 s (14 atoms, 9 k-points) to 2.0 min (35 atoms, 6 k-points) on 16 vCPUs (AMD EPYC), summing to 4.0 min.", "Together these used 7.8 vCPU-hours.", "These runs were for 4 cuts of its faces together."]}}